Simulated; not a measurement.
{"formula": "SmMgTl", "space_group": "P-62m", "property": "Seebeck coefficient against doping and temperature", "of": {"carriers": "electrons"}, "method": {"name": "Boltzmann equation at a constant relaxation time, on r²SCAN's bands with spin–orbit coupling", "program": "VASP 6.6.1 and BoltzTraP2 26.3.1", "known_error": "In our tests on six undoped semimetals at 300 K, it had the wrong sign in four, and missed the measured coefficients by 9 to 177 μV/K. In later tests with our DFT code on ScAs and WSi₂, whose bands overlap by over 1 eV, it had the right signs, and missed their small coefficients by up to 7 μV/K. Our only test on a doped crystal whose bands overlap by over 0.1 eV in r²SCAN was Cu₃SbSe₄, which is really a semiconductor, and there it missed measured coefficients by up to 340 μV/K."}, "notes": ["The bands are VASP's, with its own PAW files, since our DFT code can't give spin–orbit coupling with the PAW files that we made to hold 4f in the core. So their gap without the coupling can differ from the ground state's.", "BoltzTraP2 interpolated the bands from 526 k-points that symmetry leaves distinct, and misses further points near the edges by about 2 meV.", "Each mass is that of one parabolic band with as many electrons and the same conductivity or Seebeck coefficient. Those are of the electrons alone, and count the undoped crystal's own among them.", "The values without an axis are for grains of all orientations side by side.", "While one sign of carrier conducts, the coefficient depends on how the relaxation time changes with energy, and not on its length. The second set of values has scattering in proportion to the density of states, which in doped crystals missed measurements by more, nearly always falling short, and sometimes had the wrong sign. Among undoped semimetals it had the measured sign in CoSi, NbP, NbAs, TaAs and ScAs, but on r²SCAN's bands not in Fe₂VAl.", "Doping only moves the Fermi level in the static crystal's bands, which is crude at 10²¹ per cm³. Phonon drag and polarons are left out, and whether the crystal can be so doped or so heated isn't calculated.", "The remaining notes are on the crystal's structure and ground state.", "Sm is calculated as trivalent, with its 4f electrons held in the core, so their moment and levels are left out. Its PAW file is pslibrary's, regenerated with an added f projector that was set by agreement with VASP.", "The ground state's values with spin–orbit coupling are our DFT code's without it, plus the changes that VASP finds in r²SCAN, since our DFT code can't add it with our PAW files that hold 4f electrons in the core."], "caution": "Some of these results are doubtful; see the notes after them.", "structure": {"cell": {"a": 7.632, "c": 4.693}, "sites": [["Sm", "3f", 0.4273, 0, 0], ["Mg", "3g", 0.7573, 0, 0.5], ["Tl", "1a", 0, 0, 0], ["Tl", "2d", "1/3", "2/3", 0.5]], "relaxed_in": "r²SCAN", "starting_structure": "a measured one from the Crystallography Open Database"}, "values": {"net_doping_per_cm3": [1e+18, 1e+19, 1e+20, 1e+21], "seebeck_coefficient_microvolt_per_K": {"300 K": [-41, -41, -41, -38], "600 K": [-36, -37, -49, -67], "900 K": [-22, -23, -33, -74]}, "seebeck_coefficient_with_scattering_by_density_of_states_microvolt_per_K": {"300 K": [1, 2, 12, 27], "600 K": [7, 7, 12, 35], "900 K": [12, 12, 14, 32]}, "seebeck_coefficient_by_axis_microvolt_per_K": {"a": {"300 K": [-19, -20, -24, -70], "600 K": [-34, -35, -50, -101], "900 K": [-43, -44, -55, -104]}, "c": {"300 K": [-54, -54, -50, -18], "600 K": [-37, -38, -48, -42], "900 K": [-7, -9, -18, -50]}}, "conductivity_over_relaxation_time_1e18_per_ohm_m_s": {"300 K": [20, 21, 24, 44], "600 K": [23, 23, 25, 42], "900 K": [28, 28, 29, 40]}, "conductivity_over_relaxation_time_by_axis_1e18_per_ohm_m_s": {"a": {"300 K": [12, 12, 13, 26], "600 K": [14, 14, 14, 27], "900 K": [17, 17, 18, 27]}, "c": {"300 K": [37, 38, 46, 82], "600 K": [41, 42, 45, 72], "900 K": [50, 50, 51, 66]}}, "undoped_seebeck_coefficient_microvolt_per_K": {"300 K": -40, "600 K": -35, "900 K": -22}, "undoped_seebeck_coefficient_with_scattering_by_density_of_states_microvolt_per_K": {"300 K": 1, "600 K": 7, "900 K": 12}, "undoped_seebeck_coefficient_by_axis_microvolt_per_K": {"a": {"300 K": -19, "600 K": -34, "900 K": -43}, "c": {"300 K": -54, "600 K": -37, "900 K": -7}}, "undoped_conductivity_over_relaxation_time_1e18_per_ohm_m_s": {"300 K": 20, "600 K": 23, "900 K": 28}, "undoped_conductivity_over_relaxation_time_by_axis_1e18_per_ohm_m_s": {"a": {"300 K": 12, "600 K": 14, "900 K": 17}, "c": {"300 K": 37, "600 K": 41, "900 K": 50}}, "undoped_carriers_of_each_sign_per_cm3": {"300 K": 1.2e+20, "600 K": 1.9e+20, "900 K": 3.2e+20}, "fermi_level_above_the_conduction_band_bottom_eV": {"300 K": [0.09, 0.09, 0.11, 0.23], "600 K": [0.07, 0.07, 0.09, 0.21], "900 K": [0.05, 0.05, 0.06, 0.18]}, "conductivity_mass_in_electron_masses": {"300 K": [0.26, 0.27, 0.32, 0.71], "600 K": [0.43, 0.43, 0.47, 0.79], "900 K": [0.66, 0.66, 0.69, 0.93]}, "seebeck_mass_in_electron_masses": {"300 K": [0.77, 0.77, 0.81, 1.6], "600 K": [1.1, 1.1, 1.1, 1.6], "900 K": [1.3, 1.3, 1.4, 1.6]}, "highest_power_factor_over_relaxation_time_1e10_W_per_m_K2_s": {"300 K": 6.4, "600 K": 19, "900 K": 22}, "doping_at_that_power_factor_per_cm3": {"300 K": 1e+21, "600 K": 1e+21, "900 K": 1e+21}, "seebeck_coefficient_at_that_power_factor_microvolt_per_K": {"300 K": -38, "600 K": -67, "900 K": -74}, "overlap_of_these_bands_eV": 0.42}, "ground_state": {"method": "r²SCAN", "program": "our DFT code", "energy_above_hull_meV_per_atom": 0, "magnetic_order_without_4f_moments": "none"}, "notes_on_the_results": {"notes": ["The undoped crystal's own electrons and holes change the coefficient by 10 μV/K or more up to 10²⁰ per cm³ at 300 K, up to 10²¹ at 600 K and up to 10²¹ at 900 K, and the second set's often at heavier doping and lower temperature too. Those values hang on the overlap, and on giving electrons and holes the same relaxation time. r²SCAN can close a real gap. In our DFT code and without spin–orbit coupling, HSE06 gives these bands no gap.", "The bands have an overlap of 0.42 eV, against an overlap of 0.40 eV without spin–orbit coupling. A narrow gap or an overlap can change much with the method, and these results with it. The 4f electrons of Sm are held in the core. That leaves out their moments, which would scatter the carriers, and their levels, which may lie in the gap and trap them.", "Within 0.3 eV of their bottom, the conduction bands have minima at a point near k = (0.2, 0.2, 0) (6 valleys), at a point near k = (0.5, 0, 0.25) (6 valleys, in one spin–orbit branch, 0.16 eV higher), at A (one valley, 0.16 eV higher), at a point near k = (0.5, 0, 0.26) (6 valleys, in one spin–orbit branch, 0.19 eV higher) and further off at other points. Here k is in the reciprocal axes of the conventional cell. Valleys with a barrier of under 15 meV between them count as one. Where the coupling parts the spins, a valley that is named for a point may lie beside it.", "If the real crystal has a gap, even HSE06 may leave it too narrow or closed, since the structure was relaxed without one, which can move the bonds that set it.", "The undoped values hang on the overlap, and the coefficient above all on the assumption that electrons and holes have the same relaxation time. At 300, 600 and 900 K the two sets disagree even in its sign, so the bands alone don't settle it.", "The highest power factor is sought among the dopings of 10¹⁷ to 10²¹ per cm³ that give the coefficient the carriers' own sign, and leave the Fermi level within 0.5 eV of the overlap. At 300, 600 and 900 K it is still rising at one of those limits. At 300, 600 and 900 K its coefficient is under 100 μV/K in size, so the carriers' own conduction of heat would leave a poor thermoelectric.", "The remaining notes are on the crystal's structure and ground state.", "Learned potentials relaxed some other structures of this formula and put them higher, and DFT didn't calculate them, so one may still be lower."]}, "run_times": {"this_property": ["VASP, r²SCAN single point, 2 runs (9 atoms): 55 s (36 k-points, light settings) and 2.7 min (243 k-points) on 4 vCPUs (AMD EPYC).", "VASP, r²SCAN single point with band energies (9 atoms, 225 k-points, bands at 266 k-points): 7.8 min on 16 vCPUs (Intel Xeon).", "VASP, r²SCAN+SOC single point with band energies, 4 runs (9 atoms, 324 k-points): from 24 min (bands at 25 k-points) to 86 min (bands at 245 k-points) on 16 vCPUs (Intel Xeon), summing to 3.4 h.", "BoltzTraP2, band interpolation and Boltzmann transport (9 atoms, 24 bands, 526 irreducible k-points): 22 s on 4 vCPUs (AMD EPYC).", "BoltzTraP2, band interpolation and search for valleys (9 atoms, 24 bands, 526 irreducible k-points): 20 s on 4 vCPUs (AMD EPYC).", "Together these used 58 vCPU-hours."]}}